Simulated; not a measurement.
{"formula": "C24H24FeN6O2S2", "space_group": "P-1", "property": "band gap", "method": {"name": "HSE06, without phonons or spin–orbit coupling", "program": "dft", "known_error": "In our tests on 44 magnetic insulators of 3d metals, HSE06 missed the measured gap, mostly an edge of absorption, by 0.7 eV on average, and was usually too wide."}, "notes": ["Coordinates of k are in the reciprocal axes of the conventional cell.", "The remaining notes are on the crystal's structure and ground state.", "r²SCAN+rVV10 can choose the wrong magnetic order, or give one to a crystal that really has none."], "caution": "The crystal's structure or ground state is in some doubt; see the notes after the results.", "values": {"band_gap_eV": 2.22, "gap_type": "direct", "valence_top_at": "zone-boundary point k = (0.5, 0, −0.5)", "conduction_bottom_at": "zone-boundary point k = (0.5, 0, −0.5)", "least_direct_gap_eV": 2.22}, "structure": {"cell": {"a": 7.671, "b": 8.907, "c": 9.193, "alpha": 100.9, "beta": 94.89, "gamma": 110.02}, "sites": [["N", "2i", 0.0824, 0.3819, 0.7696], ["N", "2i", 0.1752, 0.2334, 0.1633], ["N", "2i", 0.198, 0.0433, 0.8576], ["H", "2i", 0.0366, 0.7691, 0.1529], ["H", "2i", 0.0664, 0.1728, 0.3496], ["H", "2i", 0.0539, 0.2206, 0.5706], ["H", "2i", 0.1236, 0.5608, 0.9628], ["H", "2i", 0.299, 0.7919, 0.8546], ["H", "2i", 0.2958, 0.3154, -0.0119], ["H", "2i", 0.3279, 0.8276, 0.2402], ["H", "2i", 0.3573, 0.7336, 0.5943], ["H", "2i", 0.3372, 0.0323, 0.2602], ["H", "2i", 0.4022, 0.9347, 0.0983], ["H", "2i", 0.436, 0.6755, 0.4022], ["H", "2i", 0.4686, 0.6039, 0.1377], ["Fe", "1a", 0, 0, 0], ["C", "2i", 0.113, 0.3492, 0.6282], ["C", "2i", 0.1504, 0.538, 0.8483], ["C", "2i", 0.1571, 0.2724, 0.3079], ["C", "2i", 0.2137, 0.4701, 0.5575], ["C", "2i", 0.2505, 0.6669, 0.7885], ["C", "2i", 0.2384, 0.0392, 0.7361], ["C", "2i", 0.2444, 0.4302, 0.4008], ["C", "2i", 0.2823, 0.6325, 0.642], ["C", "2i", 0.2856, 0.3522, 0.1052], ["C", "2i", 0.3059, 0.9155, 0.1797], ["C", "2i", 0.3599, 0.5511, 0.3374], ["C", "2i", 0.3801, 0.5113, 0.1886], ["O", "2i", 0.1173, 0.8536, 0.1026], ["S", "2i", 0.2915, 0.0269, 0.5688]], "relaxed_in": "r²SCAN+rVV10", "starting_structure": "a measured one from the Crystallography Open Database"}, "ground_state": {"method": "r²SCAN+rVV10", "program": "dft", "energy_above_hull_meV_per_atom": 222, "band_gap_eV": 0.77, "magnetic_order": "ferromagnetic", "kind_of_order_is_decided_in_this_method": false}, "notes_on_the_results": {"notes": ["Both edges belong to the minority spin.", "The conduction bands are as low at the zone-boundary point k = (0.5, −0.5, 0.5), to within 0.01 eV.", "The remaining notes are on the crystal's structure and ground state.", "Its volume ends 8% smaller and its cell's a ends 8% shorter than in the measured structure from which it began. The calculation leaves out thermal and zero-point expansion.", "The magnetic order is undecided, since the lowest states are too close to rank with confidence. The spins lie 7.7 Å or more apart and hardly couple, so they would be paramagnetic at all but the lowest temperatures."]}, "run_times": {"this_property": ["HSE06 single point with band energies (59 atoms, 18 k-points, bands at 8 k-points, spin-polarised): 3.2 min on 32 vCPUs (Intel Xeon)."]}}